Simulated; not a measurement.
{"formula": "ZnSn2O5", "space_group": "Cmcm", "property": "point defect", "of": {"defect": "F on O's site", "site": ["O", "8f", 0, 0.0513, 0.1135]}, "method": {"name": "r²SCAN supercell at one k-point, searched from several starting structures in PBEsol, corrected for its size, and set against HSE06's band edges", "program": "VASP 6.6.1, with our DFT code for the band edges and the permittivity, and pydefect 0.10.1 for the correction", "known_error": "Twenty donors' levels were 0.15 eV from measured ones on average, but the seven deeper than 0.1 eV were 0.4 off and the worst 1.4; formation energies were 0.5 eV off for Schottky and Frenkel pairs, nearly all in halides, and a like calculation of neutral oxygen vacancies was 0.8 eV off."}, "notes": ["The remaining notes are on the crystal's structure and ground state.", "The gap of an oxide of Zn, Cd, In or tetravalent Sn in r²SCAN is often half the real one."], "caution": "Some of these results are doubtful; see the notes after them.", "values": {"host_band_gap_eV": 2.74, "stable_charges": [1, 0], "transition_levels": [{"charges": "+1/0", "above_valence_band_eV": 2.72, "below_conduction_band_eV": 0.02, "kind": "shallow donor"}], "formation_energy_with_fermi_level_at_valence_band_top_eV": {"+1": -2.44, "0": 0.28}, "formation_energy_with_fermi_level_in_mid_gap_eV": -1.07, "growth_for_these_energies": {"favours_the_defect": "most", "chemical_potentials_from_elements_at_0_K_eV": {"F": -3.65, "O": -2.8}, "in_equilibrium_with": ["the phases into which the crystal would decompose, in its place", "elemental Sn", "solid SnO₂ from the Materials Project", "solid ZnO from the Materials Project", "solid ZnF₂ from the Materials Project"]}}, "structure": {"cell": {"a": 3.937, "b": 10.326, "c": 10.28}, "sites": [["Zn", "4c", 0, 0.1823, 0.25], ["Sn", "8f", 0, 0.1368, 0.567], ["O", "4c", 0, 0.7752, 0.25], ["O", "8f", 0, 0.0513, 0.1135], ["O", "8f", 0, 0.3076, 0.06]], "relaxed_in": "r²SCAN", "starting_structure": "a calculated one from the Alexandria database"}, "ground_state": {"method": "r²SCAN", "program": "our DFT code", "energy_above_hull_meV_per_atom": 85, "magnetic_order": "none"}, "notes_on_the_results": {"notes": ["Charges from +1 to −1 were calculated, in a supercell of 80 atoms whose images lie 10.3 Å apart. There, at one mean-value k-point, away from Γ, VASP relaxed 13 defect structures with PBEsol, and then, with r²SCAN, the best at each charge that the defect held. A relaxation stops, often at its first step in the second functional, once it is predicted to gain under 4 meV more in the first or 8 meV in the second, and that gain is counted. One that runs out of steps may have up to 50 meV left. The size correction (after Kumagai and Oba) uses a static permittivity of 9.2 to 15.7 by axis. Of three sites it is on the one that is lowest at a charge of +1, by 0.25 and 0.40 eV in PBEsol. Its other charges were started only there, and on another site its levels may differ.", "Aligned by the mean electrostatic potential, HSE06's valence-band top lies 0.87 eV below r²SCAN's, and its conduction-band bottom 0.25 eV above r²SCAN's, whose gap is 1.62 eV with the supercell's settings. These values leave out spin–orbit coupling, which hardly changes the ground state's gap. Unless it is said below, a deep level stays put while those edges move, so its depth changes by that edge's shift.", "The level (+1/0) is shallow: no deeper state of its electron was found by a search that began in PBEsol, and a hydrogen-like model with a calculated band mass of 0.25 free-electron masses binds it by roughly 0.022 eV.", "At a charge of +1, it has 2 Sn at 2.10 to 2.25 Å, 1 Zn at 2.12 Å and 1 O at 2.52 Å, where O had 1 Zn at 1.95 Å, 2 Sn at 2.00 to 2.05 Å and 1 O at 2.56 Å.", "These energies put the crystal 85 meV per atom above its competing phases of other formulas, so it is taken as level with them, which narrows the chemical potentials' range or fixes them.", "At a charge of −1 the extra electrons spread widely from each of the search's usual starting structures that settled in PBEsol, whose conduction band lies too low. So four distorted starting structures were relaxed again at a k-point where that band lies 1.15 eV higher. The lowest structure that kept those electrons localised was relaxed in r²SCAN at the usual k-point, and kept them there too.", "With the Fermi level at the valence-band top, the formation energy is 4.36 eV at a charge of −1. By these runs that charge is never stable, and in a larger cell the defect may not keep it.", "F₂ and O₂ are taken as no richer than at 1000 K and 1 bar, and all else is at 0 K. With the Fermi level less than 2.44 eV above the valence-band top its energy is below zero, so it would form until it had pushed the Fermi level back. No growth is in equilibrium with so unstable a crystal. Its own atoms' chemical potentials are on average 0.09 eV higher than those that are used, and one element's may be many times that, which would shift the formation energies, but not the levels.", "Only the nearest neighbours are listed, so longer bonds may be left out. HSE06 often makes so wide a gap too narrow, by a few tenths of an eV or, in the widest, by over 2 eV, so levels may lie further from one edge or both than is given, and one just inside the true gap may be missed. The edges' error also passes into the formation energies of charged states, and of those with a shallow or localised carrier."]}, "run_times": {"this_property": ["Our DFT code, r²SCAN single point (16 atoms, 48 k-points): 11 s on 4 vCPUs (Intel Xeon Platinum 8259CL).", "Our DFT code, HSE06 single point with band energies (16 atoms, 81 k-points, bands at 3 k-points): 83 s on 16 vCPUs (Intel Xeon).", "Our DFT code, r²SCAN single point with band energies (16 atoms, 96 k-points, bands at 4 k-points): 12 s on 4 vCPUs (Intel Xeon 6975P-C).", "Our DFT code, r²SCAN DFPT Γ-point phonons, permittivity and Born charges with their ground state (16 atoms, 80 k-points, further k-points of its own for the field's response): 6.0 min on 4 vCPUs (Intel Xeon Platinum 8488C).", "pydefect, finite-size charge corrections, 14 runs: 2 to 3 s each on 4 vCPUs (Intel Xeon), summing to 34 s.", "Its runs, timed or not, include those on the perfect crystal, and any on an element, but not those behind its hull of competing phases."]}}